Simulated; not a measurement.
{"formula": "Sr3Mn2FeO9", "space_group": "P-3m1", "property": "relaxed structure and formation energy", "method": {"name": "r²SCAN+U (U = 1.7 eV on Mn and 2.5 eV on Fe)", "program": "dft", "known_error": "On oxides and halides with a U in our tests, it missed measured formation enthalpies by 0.03 eV per atom and volumes by 1% on average. Its competing phases and elements may have used one too. Put on one zero, their energies agreed within 0.13 meV per atom in nine of ten, but about one magnetic run in fifty ended in another state."}, "notes": ["A learned potential took the relaxation's first steps, and DFT finished it. No distortion of lower symmetry was looked for, except any that an order of spins or orbitals brings, so the crystal may be unstable against one.", "The hull is built from a list of measured and predicted phases of these elements, in the same method. Most of those were relaxed by a learned potential and then loosely by DFT, which in a few left the potential's cell as it was.", "The energies of the metals with a U, and of O₂, F₂ and Cl₂, each have a shift that is fitted to measured formation enthalpies.", "The states at the Fermi level are averaged over about 0.1 eV.", "A label such as Sr1 counts that element's sites, in the structure's order.", "The formation energy is relative to fcc Sr (ferromagnetic in r²SCAN, unlike the real metal; the moments lower that metal by about 8 meV per Sr atom), Mn's fitted energy, Fe's fitted energy and O₂'s fitted energy.", "Our list of phases has no other structure of this formula, so none was compared.", "r²SCAN+U can choose the wrong magnetic order, or give one to a crystal that really has none."], "caution": "Some of these results are doubtful; see the notes after them.", "values": {"formation_energy_eV_per_atom": -2.417, "energy_above_hull_meV_per_atom": 29, "band_gap_eV": 0.0, "states_at_fermi_level_per_eV_per_atom": 0.22, "unenhanced_sommerfeld_coefficient_mJ_per_K2_per_mol_of_atoms": 0.52, "density_g_per_cm3": 5.54, "volume_Å3_per_atom": 11.44, "magnetic_order": "ferromagnetic", "kind_of_order_is_decided_in_this_method": true, "net_moment_μB_per_formula_unit": 12.0, "dimensions_of_bonding": 3, "is_polar": false, "nearest_neighbours_Å": {"Mn–O": 1.87, "Fe–O": 1.98, "Sr–O": 2.72}, "neighbours": {"Sr1": "12 O at 2.72 Å [SrO₁₂ cuboctahedron]", "Sr2": "12 O (9 at 2.72 and 3 at 2.74 Å) [SrO₁₂ cuboctahedron]", "Mn": "6 O (3 at 1.87 and 3 at 1.93 Å) [MnO₆ octahedron]", "Fe": "6 O at 1.98 Å [FeO₆ octahedron]", "O1": "2 Mn at 1.93 Å (180° apart) and 4 Sr at 2.72 Å", "O2": "1 Mn at 1.87 Å, 1 Fe at 1.98 Å (Mn–O–Fe 180°) and 4 Sr (3 at 2.72 and 1 at 2.74 Å)"}, "shortest_distances_of_other_pairs_Å": {"Sr–Mn": 3.33, "Sr–Fe": 3.34, "Sr–Sr": 3.85, "Mn–Fe": 3.85, "Mn–Mn": 3.86}, "lowest_mixture_of_other_formulas": [{"formula": "SrMnO3", "space_group": "C222_1", "share_of_atoms": 0.667, "formation_energy_eV_per_atom": -2.551, "structure_is_from": "the Materials Project"}, {"formula": "SrFeO3", "space_group": "Pm-3m", "share_of_atoms": 0.333, "formation_energy_eV_per_atom": -2.236, "structure_is_from": "the Materials Project"}], "energy_above_that_mixture_meV_per_atom": 29}, "structure": {"cell": {"a": 5.448, "c": 6.678}, "sites": [["Sr", "1a", 0, 0, 0], ["Sr", "2d", "1/3", "2/3", 0.332], ["Mn", "2d", "1/3", "2/3", 0.8326], ["Fe", "1b", 0, 0, 0.5], ["O", "3e", 0.5, 0, 0], ["O", "6i", 0.1706, 0.8294, 0.6716]], "relaxed_in": "r²SCAN+U (U = 1.7 eV on Mn and 2.5 eV on Fe)", "before_relaxation": {"source": "a calculated one from the Alexandria database", "space_group": "P-3m1", "cell": {"a": 5.521, "c": 6.768}, "sites": [["Sr", "1a", 0, 0, 0], ["Sr", "2d", "1/3", "2/3", 0.3316], ["Mn", "2d", "1/3", "2/3", 0.8323], ["Fe", "1b", 0, 0, 0.5], ["O", "3e", 0.5, 0, 0], ["O", "6i", 0.1698, 0.8302, 0.6706]]}}, "notes_on_the_results": {"notes": ["Through its 12 O, Sr1 shares faces with 6 Sr, 6 Mn and 2 Fe, and corners with 12 Sr. Through its 12 O, Sr2 shares faces with 6 Sr, 5 Mn and 3 Fe, and corners with 12 Sr. Through its 6 O, Mn shares faces with 8 Sr, and corners with 3 Mn (Mn–O–Mn 180°) and 3 Fe. Through its 6 O, Fe shares faces with 8 Sr, and corners with 6 Mn.", "Occupations of the d shells' natural orbitals, out of 1 for each spin, with U = 2.5 eV on Fe and 1.7 eV on Mn: Mn, majority 0.99 × 3, 0.50 × 2 and minority 0.29 × 2, 0.15 × 3; Fe, majority 1.00 × 3, 0.96 × 2 and minority 0.24 × 2, 0.13 × 3.", "The electrons with a U may settle in several states, and this is the lowest that a search found in this cell.", "Its Fermi level lies about 0.4 eV below a gap of about 0.7 eV, with 1 hole between them for every 15 atoms.", "The crystal comes out as a metal with its U, which suits insulators: a U favours moments, and an order of charges or orbitals that would open a gap can be missed."]}, "run_times": {"relaxation_and_ground_state": ["The learned potential PET-OMat, first guess at the structure, which DFT may not use (15 atoms): 8 s on 4 vCPUs (Intel Xeon).", "r²SCAN+U single point, 22 runs (15 atoms): from 9 s (72 k-points, spin-polarised) to 26 s (135 k-points, spin-polarised, light settings) on 4 vCPUs (AMD EPYC), summing to 6.8 min.", "r²SCAN+U single point, 15 runs (spin-polarised): from 9 s (30 atoms, 72 k-points, light settings) to 4.1 min (60 atoms, 288 k-points) on 16 vCPUs (AMD EPYC), summing to 8.9 min.", "r²SCAN+U search for the lowest filling of the orbitals, 2 runs (15 atoms, 18 k-points, spin-polarised, light settings): 9 to 10 s each on 4 vCPUs (AMD EPYC).", "r²SCAN+U relaxation, 3 runs (spin-polarised, 5 steps): from 23 s (15 atoms, 288 k-points) to 1.7 min (60 atoms, 80 k-points) on 16 vCPUs (AMD EPYC), summing to 2.6 min.", "r²SCAN+U single point with band energies, 3 runs (15 atoms, 1,152 k-points, spin-polarised): from 27 s (bands at 14 k-points) to 39 s (bands at 131 k-points) on 16 vCPUs (AMD EPYC), summing to 93 s.", "Together these used 4.0 vCPU-hours."]}}